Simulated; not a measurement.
{"formula": "Pd2Ge", "space_group": "I4/mmm", "property": "Bader charges", "method": {"name": "r²SCAN, with Bader's analysis of the density", "program": "our DFT code", "known_error": "In our tests on over 100 crystals, our DFT code's and VASP's mean charges of an element differed by 0.01 e in the median, and by about 0.3 e at most, in perchlorates, where our DFT code's match a calculation with all the electrons."}, "notes": ["A Bader charge is not an oxidation state: in a salt it's usually smaller, and in an alloy it also counts how the atoms share the space.", "Our own script averages the atoms' charges, and gives any maximum of the density on a bond between two like atoms of a non-metal or metalloid to those atoms.", "Electrons between the atoms, as in an electride, count as an atom's unless the density has a maximum there."], "values": {"mean_charges_e": {"Pd": -0.24, "Ge": 0.47}, "mean_basin_volumes_Å3": {"Pd": 18.0, "Ge": 13.4}}, "structure": {"cell": {"a": 3.997, "c": 6.173}, "sites": [["Pd", "4d", 0, 0.5, 0.25], ["Ge", "2a", 0, 0, 0]], "relaxed_in": "r²SCAN", "starting_structure": "a calculated one from the Alexandria database"}, "ground_state": {"method": "r²SCAN", "program": "our DFT code", "energy_above_hull_meV_per_atom": 79, "magnetic_order": "none"}, "notes_on_the_results": {"notes": ["The remaining notes are on the crystal's structure and ground state.", "The crystal lies 79 meV per atom above another structure of this formula, one from the Materials Project in space group P-62m."]}, "run_times": {"this_property": ["Our DFT code, r²SCAN single point with Bader charges (3 atoms, 17×17×17 k-mesh): 14 s on 4 vCPUs (AMD EPYC)."]}}